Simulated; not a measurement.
{"formula": "CsSn2VF8", "space_group": "P-1", "property": "band gap", "method": {"name": "HSE06, without phonons or spin–orbit coupling, but for the values that name the coupling", "program": "dft", "known_error": "In our tests on 44 magnetic insulators of 3d metals, HSE06 missed the measured gap, mostly an edge of absorption, by 0.7 eV on average, and was usually too wide."}, "notes": ["The least direct gap is taken within one spin.", "Excitations within a partly filled d shell can absorb light far below this gap.", "That is with the moments along c, and is only an estimate, since a magnet's band edges may be other states in the two methods.", "Coordinates of k are in the reciprocal axes of the conventional cell.", "The remaining notes are on the crystal's structure and ground state.", "r²SCAN+U can choose the wrong magnetic order, or give one to a crystal that really has none."], "caution": "The crystal's structure or ground state is in some doubt; see the notes after the results.", "values": {"band_gap_eV": 3.41, "gap_type": "indirect, but nearly direct", "valence_top_at": "zone-boundary point k = (0, 0.5, 0)", "conduction_bottom_at": "Γ", "least_direct_gap_eV": 3.44, "least_direct_gap_at": "zone-boundary point k = (0, 0.5, 0)", "band_gap_with_spin_orbit_eV": 3.41, "sizes_of_the_largest_moments_within_atomic_spheres_μB": {"V": 1.54}}, "structure": {"cell": {"a": 4.892, "b": 5.301, "c": 8.424, "alpha": 82.49, "beta": 87.37, "gamma": 88.03}, "sites": [["Cs", "1a", 0, 0, 0], ["Sn", "2i", 0.5155, 0.5119, 0.2755], ["V", "1b", 0, 0, 0.5], ["F", "2i", 0.1928, 0.8148, 0.3461], ["F", "2i", 0.248, 0.2987, 0.4384], ["F", "2i", 0.2469, 0.8745, 0.6668], ["F", "2i", 0.2641, 0.4253, 0.1068]], "relaxed_in": "r²SCAN+U (U = 1 eV on V)", "starting_structure": "a calculated one from the Alexandria database"}, "ground_state": {"method": "r²SCAN+U", "program": "dft", "energy_above_hull_meV_per_atom": 55, "band_gap_eV": 1.82, "band_gap_with_spin_orbit_eV": 1.82, "magnetic_order": "ferromagnetic", "kind_of_order_is_decided_in_this_method": false}, "notes_on_the_results": {"notes": ["Both edges belong to the majority spin.", "Spin–orbit coupling doesn't change the gap in r²SCAN+U on this structure, and so is taken not to change HSE06's.", "The remaining notes are on the crystal's structure and ground state.", "Started from a learned potential's guess instead, DFT relaxes the crystal into another form, with space group P-1 and 18.67 Å³ per atom, which is 6 meV per atom lower, and which the energy above the hull doesn't count.", "The magnetic order is undecided, since the lowest states are too close to rank with confidence."]}, "run_times": {"this_property": ["HSE06 single point with band energies (12 atoms, 36 k-points, bands at 6 k-points, spin-polarised): 85 s on 16 vCPUs (Intel Xeon)."]}}